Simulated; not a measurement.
{"defect": "C in place of Si", "place": "4.9 Å into the amorphous SiO₂ from interface 1, the Si face, (0001), of 4H-SiC under SiO₂", "stack": "SiO₂ on the polar faces of 4H-SiC", "series": ["C on the Si site of amorphous SiO₂ in a stack of SiO₂ on the polar faces of 4H-SiC, by its depth at interface 1, the Si face, (0001), of 4H-SiC under SiO₂"], "model": "The clean cell has 282 atoms and is 11.1 × 11.1 Å in the plane. It repeats 15 Å of 4H-SiC and 11 Å of amorphous SiO₂, with no vacuum. In the plane the 4H-SiC has r²SCAN's lattice constant (a = 3.078 Å). The film is one small, fully bonded network of about 2.2 g/cm³, which stands in for the glass. Interface 1 has 11 Si–O bonds to the film, with one C adatom on three Si. Interface 2 has eight C–Si and three C–O bonds to the film. The cell is one of 48 networks that were annealed by switching bonds under a model of springs, with eight H atoms on chosen sorts of site. The learned potential PET-MAD relaxed the lowest, and r²SCAN chose among eight for a low energy, a clean gap, a small field in the channel and a usual density. The cell was aged until 47 anneals and pushes with PET-MAD proposed nothing that r²SCAN put 0.01 eV lower. r²SCAN then relaxed its atoms and its period. A real interface has many local structures, and this is only one.", "method": "Plane-wave PAW DFT in our DFT code, with waves that fade out about a cutoff of 510 eV and end at 561, the one k-point (¼, ¼, ¼) and 0.01 eV of Gaussian smearing. The meta-GGA r²SCAN and the screened hybrid HSE06 each relaxed all the atoms, at a fixed lattice. The learned potential PET-MAD, which knows no charge, relaxed 48 starts near this site and proposed 14 forms. Rough neutral single points, and then the relaxed states' orbitals, suggested which charges could be stable with the Fermi level between about -1.6 and 4.7 eV on HSE06's scale below. No charge past ±4 was tried, nor past ±2 in a cell that differs from the clean one only by an O atom or an added H. r²SCAN relaxed the likeliest forms, and some that were built by rule, with the charge +4, +2, +1, 0 or −1. In each charge that it held, it also relaxed any new form among the lowest two that another learned potential found from those forms and 32 or more distortions. That search had two rounds, whose starts and forms are counted together, repeats included. The second had more and other distortions, and handed up to twice as many forms to r²SCAN. HSE06 relaxed the lowest of them and further starts, with the charge 0 or −1. Each charge's lowest state was then solved again, in every functional, with a free spin and a search for lower electronic states. A charge counts only if it stays at the defect. Its periodic images are removed by this study's own solution of Komsa and Pasquarello's model, with a Gaussian charge and a fitted dipole between layers of calculated permittivity, lined up at the far atoms. As a check, HSE06 relaxed each state again in a cell of twice the area, without that search. A layer's band edges are calculated apart, in the same functional on a k-mesh, and lined up by the potential at its inner atoms. They are the bulk material's, and lack a thin layer's confinement, though a monolayer's are those of the lone sheet. A crystal's have r²SCAN's shift from spin–orbit coupling, which nothing else has, and a glass's lie in the tails of its bands. No energy has vibrations or temperature.", "known_errors": "Against 10 measured levels of dangling bonds at Si and SiC under SiO₂, HSE06 was 0.58 eV off on average (28% of the gap). That failed our check, as it did no better between like cases than predicting no change. On Si its +1/0 levels were on average 0.31 eV too low (28%), and its 0/−1 levels 0.13 eV too high (12%). On SiC those of a C adatom over a second-layer C, which may not be the measured centre, were 2.01 eV too high (62%). On the hollow site, which was tried afterwards, its +1/0 level was 0.43 eV too low (13%), and its 0/−1 level 0.92 eV too high (28%). Against 46 measured levels of main-group defects in bulk crystals, placed in the middle of such stacks' channels, HSE06 gave a value for 43, and was 0.13 eV off on average (7% of the gap). That missed our marks, but beat predicting no change between like cases. Against 24 measured levels of transition metals placed likewise, HSE06 was 0.18 eV off on average (13% of the gap). That passed our check. Against 9 measured levels in insulators, which are less surely assigned, HSE06 gave a value for 7, and was 0.54 eV off on average (8% of the insulator's calculated gap), mostly too low. That missed our marks, but beat predicting no change between like cases. Against 36 measured valence offsets at insulators, HSE06 was 0.73 eV off on average (36% of their size), mostly too low. That missed our marks, but beat predicting no change between like cases. HSE06's isotropic hyperfine couplings were a median of 22% from 9 measured ones. That missed our marks, but beat predicting no change between like cases. This stack's HSE06 barrier for holes from 4H-SiC into amorphous SiO₂, at its (0001) face, is 0.64 eV (23%) under the median of 4 laboratories' measurements, which span 1.1 eV. This stack's HSE06 barrier for electrons from the valence edge of 4H-SiC into amorphous SiO₂, at its (0001) face, is 0.72 eV (12%) under one laboratory's measurement. A 4×4 k-mesh moved r²SCAN's formation energies of seven defects by up to 0.03 eV (about 1%) in a stack on Si that is 12 Å wide, and a Si vacancy's by 0.18 eV (about 5%) in one of 11 Å. The search for forms had one round unless the method says two, and it can miss a lower one, above all in a glass. After one round, a harder search put some charge over 0.1 eV lower in r²SCAN in 18 of 70 random defects, by 0.55 eV on average (19% of those formation energies) and up to 1.3. After two, a third round did so in 8 of 50 others, by 0.47 eV on average (23% of those formation energies) and up to 1.0. A state with fewer than two unpaired electrons had our DFT code's light search for lower electronic states, and its standard one lowered none of 180 such states. In 139 defects, VASP's r²SCAN levels on the same structures differed by 0.02 eV on average (0.8% of the first layer's HSE06 gap).", "notes": ["None of the other charges that were tried gave HSE06 a deep level in that range. This cell can't show a shallow level.", "The defect may have further levels in its own layer's wider gap, since a charge whose orbital lies in the bands of 4H-SiC can't be kept on it here."], "conventions": "Edges, levels and orbitals count from each functional's own valence edge of 4H-SiC, where that layer comes nearest to the defect. A formation energy has the Fermi level there, and exchanges atoms with graphite and Si. A solid element has its r²SCAN structure, a dense k-mesh, and no spin unless it's Cr, Mn, Fe, Co or Ni. Atoms keep their numbers in the clean stack. The near atoms' places count from the defect's centre, with z across the layers. Each is at its periodic image nearest that, so a bond may cross the cell's edge. An IAO charge is an atom's charge in our DFT code's intrinsic atomic orbitals.", "the_site_in_the_clean_stack_in_HSE06": {"atoms": [{"atom": "Si193", "bonds_angstrom": ["O 1.607", "O 1.618", "O 1.632", "O 1.643"], "bond_angles_degrees": [106.5, 108.0, 109.8, 109.9, 110.7, 111.9], "iao_charge": 1.84}]}, "band_edges_eV": {"HSE06": {"4H-SiC": {"valence": 0.0, "conduction": 3.13}, "amorphous SiO₂": {"valence": -2.36, "conduction": 5.11}}, "HISS": {"4H-SiC": {"valence": 0.0, "conduction": 3.67}, "amorphous SiO₂": {"valence": -2.71, "conduction": 5.83}}, "TASK": {"4H-SiC": {"valence": 0.0, "conduction": 2.96}, "amorphous SiO₂": {"valence": -2.18, "conduction": 6.31}}, "r²SCAN": {"4H-SiC": {"valence": 0.0, "conduction": 2.6}, "amorphous SiO₂": {"valence": -1.93, "conduction": 4.43}}, "G₀W₀ from HSE06, in the bulk crystal, on HSE06's scale, with no like correction to the defect's levels": {"known_error": "G₀W₀'s edges aren't shown to be better than the hybrids'. It has no vertex terms or vibrations, its gap of Si is 1.41 eV, or 26% over the 1.12 measured at room temperature, and a start from r²SCAN made seven crystals' gaps 6 to 15% narrower.", "4H-SiC": {"valence": -0.68, "conduction": 3.01}}}, "lowest held charges as the Fermi level rises through the gap of 4H-SiC": {"HSE06": ["0"], "HISS": ["0"], "TASK": ["0"], "r²SCAN": ["0"]}, "charge_states": [{"charge": "0", "formation_energy_eV": {"HSE06": 6.89, "HISS": 7.36, "r²SCAN": 7.19}, "in_HSE06": {"net_spin_moment_mu_B": 0, "atoms": [{"atom": "C283", "bonds_angstrom": {"O280": 1.374, "O269": 1.378, "O281": 1.408, "O259": 1.419}, "bond_angles_degrees": [107.1, 107.2, 109.6, 110.2, 110.9, 111.8], "iao_charge": 0.81}], "new_bonds_angstrom": {"O259–C283": 1.42, "O269–C283": 1.38, "O280–C283": 1.37, "O281–C283": 1.41}, "largest_move_of_a_host_atom_angstrom": {"within 5 Å": 0.31, "beyond": 0.15}, "included_correction_for_periodic_images_eV": 0.0, "near_atoms_angstrom": {"C283": [0.0, 0.0, 0.0], "O280": [0.9, -0.97, -0.35], "O269": [-1.15, -0.64, 0.41], "O281": [-0.34, 0.79, -1.12], "O259": [0.53, 0.82, 1.02], "Si216": [-2.28, -0.17, 1.51], "Si212": [-0.17, 1.43, 2.39], "Si211": [0.5, 1.31, -2.42], "Si199": [2.48, -1.4, -0.44], "O248": [2.0, 0.76, -2.18], "O260": [-1.39, 0.41, 2.75], "O270": [-3.15, 1.07, 0.94], "O274": [3.46, -0.19, -0.09], "O231": [-0.79, 2.9, 2.06], "H189": [2.98, 2.29, 0.13], "O272": [2.82, -2.49, 0.7], "O267": [-0.27, -3.38, -1.78]}}, "change of HSE06's formation energy in a cell of twice the area, eV": 0.0, "higher_forms_without_the_electronic_search": {"r²SCAN": [{"eV_higher": 0.06, "net_spin_moment_mu_B": 0, "new_bonds_angstrom": {"O259–C283": 1.42, "O269–C283": 1.4, "O280–C283": 1.38, "O281–C283": 1.41}}]}}], "to_add_to_HSE06's_formation_energies_eV": {"with C from 4H-SiC that is in equilibrium with the element Si": 0.55, "with Si from amorphous SiO₂ that is in equilibrium with the element O": -8.58}, "charges_tried_and_not_held": {"HSE06": {"−1": "an electron lay in the stack's own empty states, wholly or in part"}, "r²SCAN": {"+4": "a hole lay in the stack's own filled states, wholly or in part", "+2": "a hole lay in the stack's own filled states, wholly or in part", "+1": "a hole lay in the stack's own filled states, wholly or in part", "−1": "an electron lay in the stack's own empty states, wholly or in part"}}, "agreement_of_the_functionals": {"formation_energies_of_one_sign": "1 of 1"}, "run_times": ["r²SCAN relaxation in our DFT code, 13 runs (282 atoms): 48 to 742 s each on 16 vCPUs (AMD EPYC, AMD EPYC 9755, Intel Xeon, Intel Xeon 6975P-C).", "search of the defect's forms with the learned potential PET-MAD, 2 runs (282 atoms): 466 to 468 s each on 16 vCPUs (AMD EPYC, Intel Xeon).", "r²SCAN single point with a search for lower states in our DFT code, 2 runs (282 atoms): 100 to 193 s each on 16 vCPUs (AMD EPYC, Intel Xeon).", "r²SCAN rough single points on the proposed forms in our DFT code, 4 runs (282 atoms): 86 to 295 s each on 16 vCPUs (Intel Xeon).", "relaxations with a learned potential, and not DFT, 2 runs (282 atoms): 10 to 16 s each on one shared H100.", "HSE06 relaxation in our DFT code, 3 runs (282 atoms): 221 to 1,211 s each on 16 vCPUs (AMD EPYC, Intel Xeon 6975P-C).", "HSE06 single point with a search for lower states in our DFT code (282 atoms): 29 s on one H200.", "HSE06 single point with a search for lower states in our DFT code (282 atoms): 874 s on 32 vCPUs (AMD EPYC 9755).", "HISS single point with a search for lower states in our DFT code (282 atoms): 814 s on 32 vCPUs (AMD EPYC 9755).", "HISS single point with a search for lower states in our DFT code (282 atoms): 53 s on one H200.", "TASK single point with a search for lower states in our DFT code, 2 runs (282 atoms): 84 to 197 s each on 16 vCPUs (AMD EPYC, AMD EPYC 9755).", "HSE06 relaxation in our DFT code (564 atoms): 32 s on one H200.", "HSE06 relaxation in our DFT code (564 atoms): 31 s on one H100."]}